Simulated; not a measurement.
{"formula": "PdPtS2", "space_group": "Pmna", "property": "electric field gradients and quadrupole couplings", "method": {"name": "r²SCAN", "program": "dft", "known_error": "In our tests on 74 crystals, 83 quadrupole couplings of various elements lay typically 10% from the measured ones, and within 25% four times in five, though small ones can be far off."}, "notes": ["The gradients are for atoms at rest. Vzz is the tensor's principal value of largest size. A coupling is the size of eQVzz/h, for the isotope's tabulated quadrupole moment Q (Stone, IAEA, INDC(NDS)-0833, 2021).", "Spin–orbit coupling is left out, which can move the gradients at and beside Pt. In our tests it moved some heavy elements' by next to nothing, and Bi's in Bi₂Se₃ by over half.", "The remaining notes are on the crystal's structure and ground state.", "The ground state's two gaps alone don't show whether spin–orbit coupling has inverted the bands."], "caution": "Some of these results are doubtful; see the notes after them.", "structure": {"cell": {"a": 6.145, "b": 4.956, "c": 4.927}, "sites": [["Pd", "2a", 0, 0, 0], ["Pt", "2c", 0.5, 0.5, 0], ["S", "4g", 0.25, 0.252, 0.25]], "relaxed_in": "r²SCAN", "starting_structure": "a calculated one, made by putting other elements into a structure from the Materials Project or the Crystallography Open Database and relaxing it with the learned potential PET-OMat"}, "values": {"sites": {"Pd": {"Vzz_1e21_V_per_m2": null}, "Pt": {"Vzz_1e21_V_per_m2": null}, "S": {"Vzz_1e21_V_per_m2": 3.56, "asymmetry": 0.03, "Vzz_axis": "at 40° to its shortest bond (to Pt)", "isotope": "33S", "quadrupole_coupling_size_MHz": 5.97, "highest_NQR_line_MHz": 2.99}}}, "ground_state": {"method": "r²SCAN", "program": "dft", "energy_above_hull_meV_per_atom": 2, "magnetic_order": "none"}, "notes_on_the_results": {"notes": ["In 10²¹ V/m², Vzz comes out as −5.23 (asymmetry 0.46) at Pd and +14.6 (asymmetry 0.50) at Pt. That isn't given as a value, since it's what is left of large parts that cancel, on which our codes have disagreed.", "Among the atoms of S, Vzz lies along 2 different directions.", "By Löwdin's projections, S's p orbital along the axis of Vzz holds 1.42 electrons, and the two across it 1.52 each on average. These counts move charge from anions to cations, so they compare only between sites with like neighbours, and to about 0.03 electron. In our tests an imbalance of under 0.2 electron followed the gradient poorly.", "The remaining notes are on the crystal's structure and ground state.", "In r²SCAN, a gap as narrow as this crystal's is often half the real one, or less."]}, "run_times": {"this_property": ["r²SCAN single point with electric field gradients (8 atoms, 240 k-points): 10 s on 4 vCPUs (AMD EPYC).", "r²SCAN single point (8 atoms, 240 k-points): 15 s on 4 vCPUs (AMD EPYC).", "Together these used 1.7 vCPU-minutes."]}}